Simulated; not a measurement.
{"step": "Co(tmeda)Cl2* + H* → Co(tmeda)Cl* + HCl*", "covered_by": "H*, 12 in the cell, or 8.1 a nm²", "abbreviations": {"tmeda": "tetramethylethylenediamine, C6H16N2"}, "face": "CoSi₂(111)", "about": "Part of a network of reactions for the thermal atomic layer deposition of CoSi2 on itself. The slab was cut from the crystal at rev-vdW-DF2's lattice (a = 5.349 Å), and is 10.7 Å thick, with its lowest 50% of atoms held and Si outermost. In rev-vdW-DF2 it had the lowest surface energy of 18 endings of 9 low-index faces that aren't polar, each in its smallest cell, at chemical potentials midway between those of the film's equilibria with its two neighbouring solids. In rev-vdW-DF2's tests of this slab with Cl, CO and an adatom, a finer k-mesh than the energies' moved an energy of adsorption by up to 0.02 eV (1.6%), a wider cell (where the site was the same) by 0.01 eV (1.2%), and more held layers by 0.09 eV (7.5%), where the percentages are of those energies' mean size.", "method": "Plane-wave PAW DFT in our DFT code. rev-vdW-DF2 made the structures and vibrations, from starts that learned potentials proposed, and r²SCAN+rVV10, optB88-vdW and RPBE are single points on those structures. optB88-vdW is close kin to rev-vdW-DF2, so their agreement shows little. RPBE has no dispersion, so it binds large fragments too weakly, to the slab and to each other. A star marks what is adsorbed. Energies are electronic, with no zero-point energy unless they say so. PET-MAD ran with D3 dispersion. The slab is Co48Si96, with its lowest 72 atoms held, in a cell of 1.49 nm² by 30 Å, with a dipole correction. Its k-mesh is 2×2 shifted for structures and 3×3 shifted for energies, which are extrapolated from a Gaussian smearing of 0.2 eV. Each energy had a search for lower electronic states. rev-vdW-DF2's also tested for a magnet, and the other methods have spin only where it found one. In a bond or a structure the slab's atoms are marked (s) and the layer's (l), and z is from the slab's highest atom under the layer alone. Atoms count as bonded within 1.22 times the sum of their covalent radii plus 0.1 Å, and hollows of different stacking aren't told apart. Wavenumbers are with the slab held still, so by the reduced mass the stretch of a bond to one of its atoms is too low, by up to about half where that atom is much the lighter. The layer is held still too, so the stretch of a heavy atom's bond to one of its light atoms can be several times too low. The layer's copies are spectators, and whatever the equation names is added to them. Every structure has that same count, which stay whole on the slab but are arranged anew, and its energy is taken against the layer alone, as its own search arranged it, which needn't be the lowest way. What is added can squeeze the spectators into the rest of a small cell, which can cost more than on a wide face at this coverage. Only a metal atom that is added, bare or in a complex, may bond to spectators, and not if one of its ligands is their like. Any other bond to one counts as another species, and so as another step. Whether such a layer would form, or last at a process's temperature, isn't tested here. Each reactant and product is at its lowest found, in a cell of its own with the whole layer. But Co(tmeda)Cl2* was sought by landing the free molecule, so a lower form may lie behind a barrier. A path may pass through such a form, and the values still count from the given one.", "the_layer_alone_in_rev-vdW-DF2": {"copies_by_their_bonds": {"H to 1 Co and 1 Si": 12}}, "search": "The learned potential PET-MAD began 36 scans and 80 guesses with the bonds half made, and refined the lowest.", "known_errors": ["Against 15 barriers of small molecules on Ru, Rh, Ir and NiAl, derived from measurements (three are those of functionals that match molecular beams, one of them RPBE), the mean absolute error was 0.41 eV (46% of the mean size) in rev-vdW-DF2, 0.50 (55%) in r²SCAN+rVV10, 0.35 (39%) in optB88-vdW and 0.16 (18%) in RPBE. On average rev-vdW-DF2 put the 7 from the gas 0.56 eV (77%) too low, the 5 splittings on the surface 0.29 eV (31%) too low and the 3 recombinations 0.28 eV (22%) too high. In rev-vdW-DF2, 29 differences between them of over 0.2 eV (0.87 on average) were 58% off, and 86% had the right sign. So rev-vdW-DF2 missed our pass mark (0.2 eV and 25%, with differences under 50% off and 85% right in sign). RPBE met it. Trends between faces are barely tested. No measured case had a halogen, a precursor or a large ligand, or was on Mo or a silicide.", "In all 26 whole reactions that were checked against tabulated enthalpies (of metal halides, carbonyls and RuO₄), all four methods put the way from the gaseous precursor to the film too far uphill, by a mean 1.6 to 1.9 eV a molecule (47% to 57% of the mean size). Their spread doesn't show this error, and how it's shared among the steps is unknown.", "That check is of clean faces. Among spectators only two values were checked, water's binding among O on Ru and CO's barrier to burning among O on Rh (with 0.44 of a layer, against the measured 0.5), and the mean absolute error was 0.18 eV (20% of the mean size) in rev-vdW-DF2, 0.33 (37%) in r²SCAN+rVV10, 0.18 (21%) in optB88-vdW and 0.27 (30%) in RPBE. These are too few for a pass.", "A lower arrangement may exist. A fragment that is no step's reactant has seldom had such a start.", "Of 161 random states and tops on covered faces, a search twice as long from another seed found one lower by over 0.1 eV for 29 (18%), by 1.12 eV at most, and only a higher one for 25. It found one for 1 of the 2 that had none.", "In 14 random cases with no spin in the narrower cells, VASP's r²SCAN+rVV10 gave the saddles' heights over their two ends within 0.008 eV of this program's on average (1.0% of their mean size), and 0.04 eV at worst."], "outcome": "Its barrier is unknown, which doesn't show that the step is slow. The search with the potential found no path from these reactants to these products. That may mean that the layer leaves it no room or reacts with it, or only that the search failed.", "doubts": ["Some of these results are doubtful; see the notes after them."], "notes_on_the_results": {"doubts": ["In rev-vdW-DF2 3 of 5 starts of Co(tmeda)Cl2* didn't stay as they were. The lowest of those became Co(tmeda)Cl* + Cl*, 0.30 eV below the given state, which may be short-lived.", "On PET-MAD 15 of 56 starts of Co(tmeda)Cl2* broke up, so it may split where it reaches the slab, as most of those starts put it in a ready hole in the layer. Its state is only the lowest that stayed whole."]}, "run_times": ["a search for a fragment's layers with the learned potential PET-MAD (179 atoms): 4,039 s on 16 vCPUs (Intel Xeon).", "anneals by molecular dynamics, and relaxations with a learned potential, and not DFT (156 atoms): 36 s on one shared H100.", "relaxations with a learned potential, and not DFT (156 atoms): 1 s on one shared H100.", "rev-vdW-DF2 relaxation of a slab in our DFT code, 4 runs (156 atoms): 91 to 229 s each on 16 vCPUs (AMD EPYC, Intel Xeon).", "rev-vdW-DF2 single point on a slab in our DFT code, with a search for lower electronic states (156 atoms): 446 s on 16 vCPUs (AMD EPYC).", "a search for a fragment's poses with the learned potential PET-MAD (171 atoms): 2,163 s on 16 vCPUs (Intel Xeon).", "a search for a step's saddles with the learned potential PET-MAD, 2 runs (172 to 184 atoms): 6,660 to 8,342 s each on 16 vCPUs (Intel Xeon).", "a search for a fragment's poses among spectators with the learned potential PET-MAD (183 atoms): 2,537 s on 16 vCPUs (Intel Xeon)."]}